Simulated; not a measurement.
{"material": "amorphous SiO₂/largely crystalline HfO₂ with an oxide layer of 50% Hg and 50% Sn", "family": "dipole layers between amorphous silica and largely crystalline hafnia", "design": {"dopant": "Hg", "codopant": "Sn", "share": 50}, "added_cations_1e14_per_cm2": {"Hg": 3.63, "Sn": 3.63}, "method": "Learned potentials made this structure. NEP89 quenched the two films, and PET-MAD relaxed them, and then, with every mass set to 25 u, melted the middle of the stack at 5000 K, held it at 3200 K for 4.5 ps, cooled it to 1400 K in 9 ps and then to 100 K, and relaxed it. r²SCAN at 500 eV (PAW, Γ point, dipole correction) then relaxed it for up to 12 steps, towards 0.12 eV/Å. Atoms tagged 0 stayed where the potentials put them, and those tagged 2 moved as one body. The undoped stacks' and crystalline oxides' values were calculated beforehand in the DFT code, with the same PAW files. A threshold shift is the vacuum step of a blank, which is the same stack with a layer of HfO₂, less this stack's.", "check_against_measurements": "This method missed its check: for six elements, differences between mean shifts were 0.32 V off, where 0.25 was allowed and predicting no change gives 0.44. That supports a large change's direction, and not its size. The other quantities are unchecked. No measured shift was compared for Hg. No measured shift was compared for Sn.", "limits": "There is no silicon channel, gate metal or fixed charge, and the layer was put at the interface by hand. The potentials have no explicit long-range electrostatics. PET-MAD's energies favour large dipoles more than r²SCAN's do, so it probably exaggerates differences between layers. The slab's free faces can set its gap. The melt's height is fixed by an assumed volume for each oxide, which the added thickness mostly repeats.", "note": "This is one small glass. Its step scatters from glass to glass by 0.6 to 1.2 V, depending on the layer, so only the mean of many is a prediction. A state's shares are as the DFT code divides it among the atoms, and another division would give other shares.", "zero_of_the_shifts": "The blank only adds HfO₂ to HfO₂, which should shift nothing, yet its vacuum step lies 0.26 ± 0.05 V from that of the stack with no layer, for an unknown cause. So the zero of these shifts is unsure by about that much, and those from the blank were mostly more negative than the measured ones.", "threshold_shift_of_all_cells_V": {"mean": -0.387, "standard_error": 0.074, "cells": 104, "mean_from_the_stack_with_no_layer": -0.126}, "left_out_of_the_mean_because": "the gap was under 0.2 eV", "r2SCAN": {"vacuum_step_hafnia_less_silica_eV": -1.686, "slab_gap_eV": 0.074, "highest_filled_state_shares": {"O": 0.81, "Si": 0.0, "Hf": 0.04, "Hg": 0.14, "Sn": 0.01}, "lowest_empty_state_shares": {"O": 0.79, "Si": 0.0, "Hf": 0.03, "Hg": 0.18, "Sn": 0.01}, "threshold_shift_V": 0.272, "largest_force_left_eV_per_angstrom": 0.063, "dopants": {"Hg": {"effective_coordination_number": 2.52, "oxygen_bond_angstrom": 2.123, "share_of_its_oxygens_on_Si": 0.18, "share_of_its_oxygens_on_Hf": 0.82}, "Sn": {"effective_coordination_number": 4.82, "oxygen_bond_angstrom": 2.023, "share_of_its_oxygens_on_Si": 0.12, "share_of_its_oxygens_on_Hf": 0.76}}, "Si_O_Si_bridges": 46, "oxygens_on_one_Si": 4, "O_O_bonds": 0}, "structure_from_the_learned_potentials": {"cell_angstrom": [10.5, 10.5, 29.0], "elements": "O O O O O Si Si O Si Si Si O Si Si O O O Si O Si Si O O Si Si Si O O O O O Si O O O O O O O O Si O O O Si O O O O O O O O Si O O O Si Si O Si Si Si O Si O Si O O O O O Hf O O O Hf O Hf O O O O O O O Hf O O O Hf Hf O O O O Hf O O O O O O Hf Hf O Hf O Hf O O Hf O O Hf Hf O O Hf O Hf O Hf O Hf O Hf O O Hf O Hf O O Hf O O O O O O O Hf Hf Hg O O Sn O O Sn O O Sn Hg O Hg Hg O Sn O O O O", "tags": "10101100000011110010110100110001001100111010000101011100101101001011011021122222121211221221222121211111111222211122211221121112221212122121121111111111111111111111", "positions_angstrom": [[9.834, 7.104, 10.195], [6.463, 9.793, 5.146], [8.314, 6.162, 12.083], [7.145, 3.904, 5.526], [6.239, 4.732, 12.425], [9.283, 0.737, 8.882], [5.062, 9.721, 5.984], [4.737, 3.018, 6.07], [2.286, 0.317, 6.063], [1.471, 7.931, 7.332], [6.609, 5.971, 8.419], [3.157, 4.156, 7.8], [3.234, 6.555, 10.769], [9.642, 5.846, 11.22], [1.24, 8.261, 8.907], [4.22, 5.364, 11.136], [5.326, 6.929, 8.044], [5.747, 4.28, 6.261], [4.08, 7.826, 10.197], [3.699, 2.698, 7.259], [0.08, 8.531, 10.003], [4.982, 2.901, 11.036], [3.79, 0.089, 5.427], [4.756, 4.147, 12.081], [8.681, 3.822, 6.094], [6.807, 9.943, 8.413], [9.703, 9.826, 9.554], [5.122, 9.72, 11.771], [4.597, 8.189, 5.874], [6.177, 4.528, 7.812], [0.676, 4.201, 8.438], [3.913, 2.204, 10.044], [8.748, 3.639, 7.714], [8.982, 10.395, 5.206], [0.168, 5.603, 12.453], [6.819, 5.815, 9.982], [1.889, 9.407, 6.775], [8.011, 6.479, 7.698], [9.779, 2.103, 9.601], [7.64, 0.756, 8.874], [2.154, 4.371, 9.042], [4.516, 2.015, 8.478], [3.841, 3.967, 13.35], [9.978, 0.842, 7.423], [9.97, 1.032, 5.807], [5.452, 10.163, 7.523], [8.366, 7.775, 5.384], [2.564, 3.147, 10.026], [2.732, 6.909, 7.08], [0.61, 8.927, 11.458], [0.962, 0.732, 5.199], [2.631, 9.64, 12.742], [3.413, 0.858, 10.81], [1.626, 8.381, 12.584], [9.45, 2.54, 5.447], [2.49, 1.681, 6.937], [6.08, 7.412, 11.85], [7.912, 9.303, 5.725], [5.437, 8.477, 10.826], [6.457, 8.986, 9.665], [9.066, 6.73, 6.438], [6.799, 5.996, 11.601], [4.341, 6.862, 6.735], [4.889, 5.607, 5.83], [3.829, 0.085, 12.191], [9.337, 5.275, 5.756], [9.758, 3.624, 9.004], [4.307, 0.966, 13.459], [0.046, 7.358, 6.768], [2.234, 5.842, 9.698], [9.398, 4.552, 10.27], [7.828, 9.237, 7.358], [9.614, 9.405, 22.314], [9.133, 7.8, 17.949], [6.755, 9.416, 20.012], [0.227, 0.655, 22.035], [6.946, 7.654, 23.405], [5.794, 2.405, 23.844], [4.355, 2.403, 22.325], [2.986, 9.396, 23.787], [9.367, 9.28, 20.198], [0.542, 5.905, 23.85], [6.923, 2.501, 15.992], [5.795, 5.908, 23.844], [6.698, 0.47, 17.984], [9.359, 2.556, 20.056], [6.946, 4.156, 23.41], [2.985, 5.9, 23.798], [4.008, 2.419, 20.221], [0.228, 4.153, 22.038], [9.611, 2.405, 22.317], [2.736, 7.638, 19.704], [2.949, 0.653, 21.84], [5.474, 4.153, 22.029], [2.986, 2.395, 23.803], [6.488, 4.095, 18.108], [9.613, 5.905, 22.313], [8.944, 4.631, 17.941], [0.542, 2.402, 23.854], [1.089, 4.12, 18.148], [6.863, 2.393, 20.014], [9.194, 0.505, 18.353], [4.026, 0.523, 18.103], [7.856, 4.134, 19.702], [1.419, 8.076, 15.906], [3.056, 8.829, 15.524], [0.122, 9.459, 18.51], [5.476, 7.651, 22.019], [4.357, 5.901, 22.324], [2.952, 7.641, 21.839], [8.233, 2.409, 23.782], [7.992, 7.654, 19.735], [6.796, 5.891, 19.916], [4.11, 5.916, 20.211], [1.694, 7.65, 23.424], [1.693, 4.15, 23.43], [8.202, 4.155, 21.826], [0.829, 7.9, 13.913], [7.586, 8.01, 16.336], [8.202, 0.659, 21.825], [6.943, 0.656, 23.408], [9.399, 5.99, 20.081], [2.766, 0.716, 19.705], [8.233, 9.406, 23.775], [2.724, 4.169, 19.66], [9.712, 2.312, 16.641], [5.318, 9.388, 18.422], [2.95, 4.143, 21.846], [0.543, 9.403, 23.852], [4.359, 9.401, 22.316], [8.533, 7.272, 14.823], [1.695, 0.651, 23.426], [1.583, 2.426, 19.94], [0.23, 7.656, 22.03], [0.116, 5.89, 18.261], [5.794, 9.405, 23.838], [8.234, 5.909, 23.777], [6.602, 6.017, 16.46], [8.204, 7.653, 21.823], [4.094, 9.399, 20.176], [5.74, 8.969, 16.363], [5.472, 0.655, 22.023], [7.769, 0.659, 19.794], [5.377, 5.91, 18.388], [5.166, 2.385, 18.014], [8.886, 4.401, 14.741], [8.165, 9.84, 15.673], [8.143, 1.03, 16.566], [3.903, 4.49, 18.079], [0.471, 6.167, 16.051], [7.691, 4.328, 16.3], [1.603, 9.396, 19.906], [4.089, 7.618, 18.226], [0.116, 2.368, 18.465], [4.882, 10.116, 14.933], [2.444, 7.098, 12.046], [1.322, 0.894, 15.627], [2.67, 2.62, 14.333], [1.575, 5.934, 19.78], [9.914, 6.015, 14.29], [0.321, 9.623, 16.412], [1.275, 0.708, 18.196], [1.287, 7.704, 18.029], [6.616, 7.729, 18.247]]}, "structure_after_r2SCAN": {"cell_angstrom": [10.5, 10.5, 29.0], "elements": "O O O O O Si Si O Si Si Si O Si Si O O O Si O Si Si O O Si Si Si O O O O O Si O O O O O O O O Si O O O Si O O O O O O O O Si O O O Si Si O Si Si Si O Si O Si O O O O O Hf O O O Hf O Hf O O O O O O O Hf O O O Hf Hf O O O O Hf O O O O O O Hf Hf O Hf O Hf O O Hf O O Hf Hf O O Hf O Hf O Hf O Hf O Hf O O Hf O Hf O O Hf O O O O O O O Hf Hf Hg O O Sn O O Sn O O Sn Hg O Hg Hg O Sn O O O O", "tags": "10101100000011110010110100110001001100111010000101011100101101001011011021122222121211221221222121211111111222211122211221121112221212122121121111111111111111111111", "positions_angstrom": [[9.767, 7.193, 10.124], [6.463, 9.793, 5.146], [8.356, 6.244, 12.08], [7.145, 3.904, 5.526], [6.287, 4.78, 12.387], [9.278, 0.774, 8.88], [5.062, 9.721, 5.984], [4.737, 3.018, 6.07], [2.286, 0.317, 6.063], [1.471, 7.931, 7.332], [6.609, 5.971, 8.419], [3.157, 4.156, 7.8], [3.301, 6.598, 10.686], [9.657, 5.943, 11.162], [1.259, 8.28, 8.904], [4.342, 5.419, 10.942], [5.326, 6.929, 8.044], [5.747, 4.28, 6.261], [4.102, 7.917, 10.15], [3.699, 2.698, 7.259], [0.088, 8.577, 9.972], [5.007, 2.932, 11.011], [3.79, 0.089, 5.427], [4.811, 4.241, 11.968], [8.681, 3.822, 6.094], [6.807, 9.943, 8.413], [9.732, 9.892, 9.588], [5.189, 9.785, 11.76], [4.597, 8.189, 5.874], [6.177, 4.528, 7.812], [0.676, 4.201, 8.438], [3.926, 2.246, 10.021], [8.748, 3.639, 7.714], [8.982, 10.395, 5.206], [0.266, 5.835, 12.343], [6.88, 5.851, 9.975], [1.889, 9.407, 6.775], [8.011, 6.479, 7.698], [9.762, 2.139, 9.61], [7.636, 0.767, 8.863], [2.153, 4.393, 9.033], [4.516, 2.015, 8.478], [3.836, 4.204, 13.208], [9.978, 0.842, 7.423], [9.97, 1.032, 5.807], [5.452, 10.163, 7.523], [8.366, 7.775, 5.384], [2.581, 3.192, 10.043], [2.732, 6.909, 7.08], [0.685, 8.89, 11.43], [0.962, 0.732, 5.199], [2.714, 9.714, 12.704], [3.437, 0.89, 10.764], [1.777, 8.422, 12.499], [9.45, 2.54, 5.447], [2.49, 1.681, 6.937], [6.082, 7.448, 11.845], [7.912, 9.303, 5.725], [5.464, 8.524, 10.814], [6.506, 8.989, 9.671], [9.066, 6.73, 6.438], [6.848, 6.057, 11.581], [4.341, 6.862, 6.735], [4.889, 5.607, 5.83], [3.895, 0.162, 12.138], [9.337, 5.275, 5.756], [9.75, 3.652, 9.005], [4.355, 1.121, 13.36], [0.046, 7.358, 6.768], [2.233, 5.873, 9.692], [9.425, 4.61, 10.27], [7.828, 9.237, 7.358], [9.923, 9.816, 22.205], [9.384, 8.175, 17.847], [7.04, 9.857, 19.843], [0.536, 1.066, 21.925], [7.254, 8.065, 23.296], [6.103, 2.816, 23.735], [4.664, 2.814, 22.216], [3.295, 9.807, 23.678], [9.647, 9.687, 20.082], [0.851, 6.316, 23.741], [7.172, 2.896, 15.84], [6.104, 6.319, 23.735], [6.866, 1.031, 17.883], [9.634, 2.909, 19.901], [7.255, 4.566, 23.301], [3.294, 6.31, 23.689], [4.29, 2.809, 20.078], [0.536, 4.564, 21.928], [9.92, 2.816, 22.208], [2.993, 8.026, 19.619], [3.258, 1.064, 21.73], [5.784, 4.564, 21.919], [3.295, 2.806, 23.694], [6.718, 4.425, 18.009], [9.922, 6.316, 22.204], [9.166, 5.004, 17.852], [0.851, 2.813, 23.745], [1.356, 4.503, 18.068], [7.128, 2.805, 19.945], [9.377, 0.814, 18.176], [4.289, 1.02, 17.986], [8.133, 4.523, 19.638], [1.705, 8.319, 15.861], [3.368, 9.037, 15.492], [0.376, 9.83, 18.398], [5.785, 8.062, 21.91], [4.666, 6.312, 22.215], [3.261, 8.052, 21.729], [8.542, 2.819, 23.673], [8.266, 8.055, 19.638], [7.072, 6.274, 19.773], [4.385, 6.3, 20.073], [2.003, 8.061, 23.314], [2.002, 4.561, 23.321], [8.511, 4.566, 21.716], [1.049, 8.009, 13.903], [7.874, 8.398, 16.248], [8.511, 1.07, 21.716], [7.252, 1.066, 23.298], [9.664, 6.391, 19.976], [2.997, 1.107, 19.624], [8.542, 9.816, 23.666], [2.959, 4.561, 19.586], [9.936, 2.7, 16.542], [5.576, 9.779, 18.334], [3.259, 4.553, 21.737], [0.852, 9.813, 23.742], [4.668, 9.812, 22.207], [8.768, 7.623, 14.736], [2.004, 1.062, 23.316], [1.848, 2.813, 19.863], [0.539, 8.066, 21.92], [0.353, 6.272, 18.184], [6.104, 9.816, 23.728], [8.543, 6.32, 23.668], [6.879, 6.37, 16.416], [8.513, 8.063, 21.713], [4.366, 9.827, 20.034], [6.012, 9.394, 16.291], [5.782, 1.066, 21.914], [8.073, 1.091, 19.716], [5.632, 6.326, 18.306], [5.453, 2.782, 17.968], [9.155, 4.739, 14.638], [8.428, 10.23, 15.564], [8.371, 1.43, 16.43], [4.209, 4.762, 17.992], [0.651, 6.476, 16.035], [7.974, 4.695, 16.182], [1.874, 9.792, 19.794], [4.352, 8.007, 18.136], [0.393, 2.765, 18.32], [5.088, 10.418, 14.834], [2.616, 7.129, 12.039], [1.314, 1.127, 15.345], [2.627, 2.879, 14.11], [1.846, 6.316, 19.692], [10.148, 6.358, 14.186], [0.579, 9.865, 16.288], [1.5, 1.093, 18.098], [1.544, 8.065, 17.963], [6.864, 8.131, 18.153]]}, "run_times": ["melt and quench of 2 cells with the learned potential PET-MAD, 64 runs (164 atoms): 2,399 to 5,592 s each on 4 vCPUs (AMD EPYC, Intel Xeon).", "r²SCAN relaxation, 123 runs (164 atoms): 128 to 1,615 s each on 16 vCPUs (AMD EPYC, Intel Xeon).", "HSE06 single point, 4 runs (164 atoms): 412 to 1,012 s each on 16 vCPUs (AMD EPYC, Intel Xeon)."]}